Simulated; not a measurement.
{"formula": "Rb3Ta2AsS11", "space_group": "Cc", "property": "relaxed structure and ground state", "method": {"name": "BEEF-vdW", "program": "VASP 6.6.1", "in_general": "The crystal is relaxed with density functional theory in VASP, a plane-wave PAW code, using BEEF-vdW, a nonlocal van der Waals functional that was trained on molecules, solids and surfaces, with spin. DFT starts from a learned potential's guess (PET-MAD or PET-OMat) where that lies near the starting structure, and from the starting structure too where the guess goes far. A few collinear magnetic orders are tried wherever a moment survives, and the relaxation keeps the starting symmetry unless such an order lowers it. All this is at 0 K, for perfectly ordered crystals, without zero-point energy, spin–orbit coupling or a Hubbard U. VASP gives the energies, forces and stresses, and our own optimiser moves the atoms and the cell, with the stress corrected for the finite cutoff."}, "structure": {"cell": {"a": 14.869, "b": 13.375, "c": 9.916, "beta": 98.05}, "sites": [["Rb", "4a", 0, 0.0668, 0], ["Rb", "4a", 0.1249, 0.4144, 0.7556], ["Rb", "4a", 0.2501, 0.0741, 0.6616], ["Ta", "4a", 0.201, 0.23, 0.2749], ["Ta", "4a", 0.3896, 0.2911, 0.0941], ["As", "4a", 0.4675, 0.1557, 0.8369], ["S", "4a", 0.0315, 0.1674, 0.6802], ["S", "4a", 0.1037, 0.299, 0.0752], ["S", "4a", 0.119, 0.3422, 0.4208], ["S", "4a", 0.1366, 0.0864, 0.327], ["S", "4a", 0.2092, 0.2067, 0.0276], ["S", "4a", 0.3039, 0.4471, 0.0364], ["S", "4a", 0.3066, 0.4002, 0.2363], ["S", "4a", 0.3264, 0.2533, 0.4657], ["S", "4a", 0.3648, 0.1725, 0.3027], ["S", "4a", 0.4048, 0.3089, 0.847], ["S", "4a", 0.4092, 0.1077, 0.0302]], "relaxed_in": "BEEF-vdW", "starting_structure": "a measured one from the Crystallography Open Database", "before_relaxation": {"space_group": "Cc", "cell": {"a": 14.44, "b": 12.801, "c": 9.569, "beta": 99.29}, "sites": [["Rb", "4a", 0, 0.0663, 0], ["Rb", "4a", 0.1193, 0.4194, 0.7569], ["Rb", "4a", 0.2507, 0.0773, 0.6703], ["Ta", "4a", 0.2014, 0.2295, 0.277], ["Ta", "4a", 0.3872, 0.2915, 0.0916], ["As", "4a", 0.4683, 0.1561, 0.8298], ["S", "4a", 0.0332, 0.1669, 0.6801], ["S", "4a", 0.0978, 0.3037, 0.073], ["S", "4a", 0.1197, 0.3425, 0.4296], ["S", "4a", 0.1335, 0.0831, 0.33], ["S", "4a", 0.2045, 0.2077, 0.0213], ["S", "4a", 0.3, 0.4543, 0.0349], ["S", "4a", 0.306, 0.4042, 0.241], ["S", "4a", 0.3334, 0.2501, 0.4741], ["S", "4a", 0.3675, 0.1667, 0.303], ["S", "4a", 0.4019, 0.3134, 0.838], ["S", "4a", 0.4046, 0.1026, 0.0206]]}}, "values": {"volume_Å3_per_atom": 28.72, "density_g_per_cm3": 3.56, "formation_energy_eV_per_atom": -0.883, "band_gap_eV": 1.96, "least_direct_gap_eV": 2.02, "magnetic_order": "none"}, "measured": ["Measured at 100 K: a = 14.440 Å, b = 12.801 Å, c = 9.569 Å and β = 99.29° (Bera et al., Journal of the American Chemical Society, 2008; COD 4101694). The relaxed volume is 11.9% larger. In the measured cell, the relaxed fractional coordinates put every atom within 0.14 Å of its measured place. One Rb atom's nearest As in the measured crystal lies at 3.86 Å, and in the relaxed one those two lie 4.13 Å apart. Either the calculation or the measurement may be at fault, since published coordinates are often much less sure than the cell."], "notes_on_the_results": {"notes": ["Relaxed Rb₃Ta₂AsS₁₁: space group Cc, 34 atoms in the primitive cell, 28.72 Å³ per atom, 3.56 g/cm³", "Neighbours: Rb1 has 10 S at 3.39 to 3.95 Å [2 more S at 4.24 to 4.35 Å]. Rb2 has 11 S at 3.45 to 4.22 Å and 1 As at 4.13 Å [1 more S at 4.37 Å]. Rb3 has 10 S at 3.30 to 4.17 Å and 1 As at 3.62 Å [1 more S at 4.36 Å]. Ta1 has 7 S at 2.24 to 2.82 Å [distorted TaS₇ pentagonal bipyramid]. Ta2 has 7 S at 2.23 to 2.90 Å [distorted TaS₇ pentagonal bipyramid]. As has 3 S (1 at 2.26, 1 at 2.29 and 1 at 2.30 Å) and 2 Rb at 3.62 and 4.13 Å. S1 and S4 have 1 Ta at 2.23 to 2.24 Å and 4 Rb at 3.30 to 3.62 Å. S2 and S8 have 1 S at 2.09 to 2.10 Å, 1 Ta at 2.46 to 2.48 Å (S–S–Ta 66 to 67°) and 2 Rb at 3.38 to 3.58 Å. S3 has 1 As at 2.29 Å, 1 Ta at 2.52 Å (As–S–Ta 109°) and 2 Rb at 3.45 and 3.65 Å. S5 has 1 S at 2.10 Å, 2 Ta at 2.49 and 2.90 Å and 3 Rb (1 at 3.61, 1 at 3.95 and 1 at 4.00 Å). S6 has 1 S at 2.07 Å, 1 Ta at 2.47 Å (S–S–Ta 65°) and 3 Rb (1 at 3.39, 1 at 3.60 and 1 at 4.11 Å). S7 has 1 S at 2.07 Å, 2 Ta at 2.48 and 2.82 Å and 2 Rb at 3.63 and 3.69 Å. S9 has 1 S at 2.09 Å, 2 Ta at 2.53 and 2.67 Å and 2 Rb at 3.88 and 4.13 Å. S10 has 1 As at 2.26 Å, 1 Ta at 2.50 Å (As–S–Ta 93°) and 1 Rb at 3.95 Å. S11 has 1 As at 2.30 Å, 1 Ta at 2.56 Å (As–S–Ta 90°) and 3 Rb (1 at 3.66, 1 at 3.75 and 1 at 4.09 Å). The shortest Ta–Ta distance is 3.63 Å.", "Formation energy: −0.883 eV per atom, from bcc Rb (space group Im-3m), bcc Ta (space group Im-3m), grey As (space group R-3m) and orthorhombic S₈ (space group Fddd).", "Magnetism: no moments survive from a start with parallel spins.", "Band gap (BEEF-vdW): 1.96 eV, indirect, from Γ to a point near k = (0.89, 0.07, −0.56). The least direct gap is 2.02 eV, at a point near k = (0.77, 0.01, 0.41). Here k is in the reciprocal axes of the conventional cell."]}, "run_times": {"this_calculation": ["The learned potential PET-MAD, first guess at the structure, which DFT may not use (34 atoms): 19 s on 4 vCPUs (AMD EPYC).", "VASP, BEEF-vdW single point, 2 runs (34 atoms): 3.3 min (9 k-points, spin-polarised, light settings) and 5.9 min (24 k-points) on 32 vCPUs (AMD EPYC).", "The learned potential PET-OMat, finite-difference Hessian to precondition DFT's relaxation (34 atoms): 15 s on 4 vCPUs (Intel Xeon).", "VASP, BEEF-vdW relaxation (34 atoms, 9 k-points, 5 steps): 20 min on 32 vCPUs (AMD EPYC).", "VASP, BEEF-vdW single point with band energies (34 atoms, 12 k-points, bands at 134 k-points): 37 min on 32 vCPUs (AMD EPYC).", "Together these used 36 vCPU-hours."]}}